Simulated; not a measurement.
{"formula": "YAt2Br", "space_group": "C2/m", "property": "effective masses", "method": {"name": "r²SCAN+rVV10 without spin–orbit coupling or phonons, as the bare bands' conductivity masses, averaged over each edge's carriers at 300 K", "program": "The DFT code and BoltzTraP2 26.3.1", "known_error": "Without spin–orbit coupling, masses in compounds of Tl, Pb, Bi, Po or At can be far off, and in our tests on two lead chalcogenides were about four times the measured ones or more."}, "notes": ["The layers lie in the ab plane.", "A carrier's mass is the harmonic mean over directions.", "The distance to the next band is the least at one k-point, among the states within 0.1 eV of the edge.", "Spin–orbit coupling on its heavy atoms can change the masses markedly.", "Coordinates of k are in the reciprocal axes of the conventional cell.", "The remaining notes are on the crystal's structure and ground state.", "Nearly all the compounds of At from which the hull is built are copies of like elements' compounds, so a missing competing phase is likelier than usual.", "Spin–orbit coupling, left out unless a result names it, is strong in At. In our r²SCAN tests it raised four astatides' formation energies by 0.2 eV per At atom, lowered KAtF₄'s by as much, and narrowed the astatides' gaps by up to 0.9 eV.", "The gap in r²SCAN+rVV10 is typically 20 to 30% too narrow, by our tests.", "With spin–orbit coupling a gap in r²SCAN+rVV10 is usually too narrow, so it needn't be nearer the real one than the gap without."], "values": {"electron_mass_mₑ": 1.2, "electron_masses_by_direction_mₑ": {"at 9° from a": 0.86, "along b": 1.1, "at 9° from the normal to the ab plane": 1.9}, "electron_mass_within_layers_mₑ": 0.99, "electron_density_of_states_mass_mₑ": 2.4, "effective_density_of_conduction_states_at_300_K_per_cm3": 9.3e+19, "conduction_bottom_at": "zone-boundary point k = (0.5, 0.5, −0.5)", "distance_to_the_next_conduction_band_eV": 0.05, "hole_mass_mₑ": 0.88, "hole_masses_by_direction_mₑ": {"at 3° from [101]": 0.47, "along b": 1.5, "at 4° from [10−1]": 1.6}, "hole_mass_within_layers_mₑ": 1.1, "hole_density_of_states_mass_mₑ": 0.97, "effective_density_of_valence_states_at_300_K_per_cm3": 2.4e+19, "valence_top_at": "zone-boundary point k = (0, 1, 0)", "distance_to_the_next_valence_band_eV": 0.53}, "structure": {"cell": {"a": 7.586, "b": 12.723, "c": 7.482, "beta": 108.75}, "sites": [["Y", "4g", 0, 0.1619, 0], ["At", "8j", 0.249, 0.3334, 0.2575], ["Br", "4i", 0.21, 0, 0.2249]], "relaxed_in": "r²SCAN+rVV10", "starting_structure": "a guess, made by putting other elements into another crystal's structure, with its cell estimated from like compounds, by learned potentials and a fit to DFT's volumes"}, "ground_state": {"method": "r²SCAN+rVV10", "program": "dft", "energy_above_hull_meV_per_atom": 15, "magnetic_order": "none"}, "run_times": {"this_property": ["r²SCAN+rVV10 single point with band energies, 5 runs (8 atoms, 3×3×3 k-mesh): from 6 s (bands at 55 k-points) to 16 s (bands at 320 k-points) on 16 vCPUs (AMD EPYC), summing to 63 s.", "r²SCAN+rVV10 single point with band energies (8 atoms, 3×3×3 k-mesh, bands at 16 k-points): 40 s on 4 vCPUs (Intel Xeon).", "BoltzTraP2, band interpolation and Boltzmann transport (8 atoms, 5 bands, 583 irreducible k-points): 20 s on 4 vCPUs (AMD EPYC).", "Together these used 21 vCPU-minutes."]}}